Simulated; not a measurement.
{"title": "The binding of Ti–N pairs in Mo", "host": {"structure": "body-centred cubic", "space_group": "Im-3m (229)", "sites_in_the_supercell": 108, "its_shortest_side_Å": 13.4}, "method": "Plane-wave PAW DFT in VASP 6.6.1, at 0 K and with no zero-point energy, in one periodic supercell of the ideal crystal. The learned potential PET-MAD proposed starts, and r²SCAN relaxed them. PBEsol and RPBE are single points on those structures, scaled to each one's own volume, and might themselves prefer others. All three share r²SCAN's corrections for a denser k-mesh and for elastic images. Relaxations were at a fixed lattice, at 420 eV on a 2×2×2 Γ-centred mesh. The pairs' began shaken, and any symmetry that they nearly ended with was then made exact. The guests' values are from final single points at 500 eV, on a 3×3×3 Γ-centred mesh, with Gaussian smearing of 0.2 eV extrapolated to none. The denser mesh is 5×5×5 Γ-centred, with r²SCAN's density held, so VASP warns of its stress and forces, which aren't used. The potential relaxed 37 placings of the pair, and r²SCAN 3 of those: the nearest few, and the potential's lowest. So a lower form, or a bound one further apart, can have been missed. Sites are compared without the correction for images, with a replaced atom going to the bulk. Alone, Ti was first relaxed without spin, and then given a starting moment in the final point. No lone moment over 0.15 μB lasted, and the pairs ran without spin. A run with spin began with a few cycles of PBEsol+U, which aren't meant to converge, so that its moments started full. No value has a U.", "definitions": "A binding energy is the total energy of the two lone guests' cells, less that of the pair's cell and the perfect one, so it's positive where they attract. It's corrected for each cell's elastic energy with its periodic images, by point dipoles in an anisotropic continuum, from r²SCAN's stresses and stiffness in all three methods. Each guest is on the site that r²SCAN found lowest for it alone, of those listed as tried, and may shift in a pair. Only the lowest place of each sort is given, and another, such as a second kind of void, can lie within 0.03 eV. The host lacks only the atoms that the guests replace. No further vacancy, antisite or third guest takes part, and nothing precipitates, though any of those may lie far lower. Spins are collinear, with no spin–orbit coupling. A relaxation volume is that by which the free crystal would swell, and a moment is that in the atom's own sphere. A guest's neighbours are the host's atoms up to 0.35 Å beyond its nearest. A lone guest's offset of under 0.1 Å from its site may only be left from a shaken start.", "lab_check": "Pairs of a substitutional and an interstitial guest missed our mark against measurements. For O with Ti, V and Ta in Nb, r²SCAN binds too weakly by 0.19, 0.14 and 0.24 eV (27, 25 and 80%), so its mean error is 37% of their mean binding, where the mark was 30%. The signs and the order are right. Those measurements (Lauf and Altstetter, Acta Metall. 27, 1979) rest on a model of trapping in alloys of a few per cent. No other host, and no interstitial but O, was checked.", "known_errors": "The cell's size is probably the largest error. Going from 108 to 256 atoms moved r²SCAN's binding energy of the closest pair by 0.004 eV (2%) for Al–Al in Cu and 0.005 (10%) for Cu–Cu in Al, but by 0.08 (48%) for Ti–O in Al, whose greatest fell by 0.06 (60%). So one of under about 0.1 eV may be the cell's, even where the methods agree. Relaxing at the coarser settings can leave 0.02 eV, which is 20% of a weak binding of 0.1 eV. In five cases, denser meshes moved r²SCAN's by up to 0.024 eV (at most 14% of a case's largest), and the other two methods', with the shared correction, by up to 0.04 (at most 42%). In two, a higher cutoff with harder datasets moved them by up to 0.008 eV (5%). Those tests moved a lone guest's relaxation volume by up to 1.3 Å³ (20%). A harder search with the same potential, from another seed, found no lower pair in 6 of 6 cases. All these tests were in Al or Cu, but for one of the self-consistent mesh in Mo. Halving the smearing moves a binding energy by 0.005 eV on average (5% of a weak one), and by up to 0.025. No second code has repeated these values.", "host's_volume_per_atom_Å³": {"r²SCAN": 15.7, "PBEsol": 15.36, "RPBE": 16.04}, "lone_guests_in_r²SCAN": {"Ti": {"site": "in place of Mo", "neighbours_Å": "8 Mo at 2.75", "off_its_site_Å": 0.0, "Bader_charge": 1.21, "moment_μB": 0.0, "relaxation_volume_Å³": -0.2, "principal_elastic_dipoles_eV": [-0.3, -0.3, -0.3]}, "N": {"site": "between the sites", "other_sites_tried_eV_above_it": {"off-centre in a vacancy of Mo": 1.09}, "neighbours_Å": "2 Mo at 1.94, 4 Mo at 2.19", "Bader_charge": -1.51, "relaxation_volume_Å³": 8.0, "principal_elastic_dipoles_eV": [6.7, 6.7, 27.5]}}, "pairs": [{"distance_Å": 1.89, "binding_energy_eV": {"r²SCAN": 0.61, "PBEsol": 0.556, "RPBE": 0.511}, "of_which_the_corrections_eV": {"for_images": -0.009, "to_the_densest_mesh": -0.001}, "r²SCAN": {"shared_neighbours": 4, "change_in_relaxation_volume_Å³": -1.0, "host's_largest_move_Å": 0.32, "Ti": {"neighbours_Å": "4 Mo at 2.62, 1 Mo at 2.89, 4 Mo at 2.90", "off_its_site_Å": 0.35, "Bader_charge": 1.26}, "N": {"neighbours_Å": "1 Mo at 1.94, 4 Mo at 2.19", "Bader_charge": -1.55}}}, {"distance_Å": 2.15, "binding_energy_eV": {"r²SCAN": 0.452, "PBEsol": 0.408, "RPBE": 0.408}, "of_which_the_corrections_eV": {"for_images": -0.001, "to_the_densest_mesh": 0.0}, "r²SCAN": {"shared_neighbours": 4, "change_in_relaxation_volume_Å³": 0.1, "host's_largest_move_Å": 0.35, "Ti": {"neighbours_Å": "4 Mo at 2.76, 2 Mo at 2.81, 2 Mo at 2.89, 2 Mo at 3.07", "off_its_site_Å": 0.09, "Bader_charge": 1.28}, "N": {"neighbours_Å": "2 Mo at 1.93, 1 Mo at 2.17, 2 Mo at 2.20", "Bader_charge": -1.55}}}, {"distance_Å": 3.52, "binding_energy_eV": {"r²SCAN": 0.085, "PBEsol": 0.078, "RPBE": 0.074}, "of_which_the_corrections_eV": {"for_images": 0.001, "to_the_densest_mesh": 0.0}, "r²SCAN": {"shared_neighbours": 2, "change_in_relaxation_volume_Å³": 0.1, "host's_largest_move_Å": 0.36, "Ti": {"neighbours_Å": "2 Mo at 2.74, 4 Mo at 2.75, 2 Mo at 2.76", "off_its_site_Å": 0.02, "Bader_charge": 1.21}, "N": {"neighbours_Å": "2 Mo at 1.94, 2 Mo at 2.18, 2 Mo at 2.19", "Bader_charge": -1.51}}}], "greatest_binding_energy_of_these_eV": {"r²SCAN": 0.61, "PBEsol": 0.556, "RPBE": 0.511}, "the_methods'_agreement": {"the_closest_form": "attracts in r²SCAN, PBEsol and RPBE", "each_method's_lowest_form": "attracts in r²SCAN, PBEsol and RPBE", "methods_that_prefer_another_form_than_r²SCAN's_by_over_0.02_eV": "none"}, "pairing_constant": {"about": "The number of pairs over the product of the lone guests' numbers, all three counted per host atom, in a dilute solution at equilibrium. It's summed over the listed forms that bind, each by its number of orientations, and has no vibrational or magnetic entropy, so it's good only to an order of magnitude at best. It's less sure where a lone guest rattles on its site, as F does in Cu, whose 24 orientations could as well count as one. The guests may not move fast enough to reach it.", "log10_at_100_°C": {"r²SCAN": 8.5, "PBEsol": 7.8, "RPBE": 7.2}, "log10_at_400_°C": {"r²SCAN": 4.9, "PBEsol": 4.5, "RPBE": 4.3}}, "atoms_near_r²SCAN's_lowest_pair_Å": "Ti 0.00 0.00 0.00; N 0.00 -1.89 0.00; Mo 0.00 -3.82 0.00; Mo -1.55 -1.91 1.55; Mo 1.55 -1.91 -1.55; Mo 1.55 -1.91 1.55; Mo -1.55 -1.91 -1.55; Mo 1.61 1.29 1.61; Mo -1.61 1.29 1.61; Mo -1.61 1.29 -1.61; Mo 1.61 1.29 -1.61; Mo 0.00 2.89 0.00; Mo 3.16 -0.32 0.00; Mo -3.16 -0.32 0.00; Mo 0.00 -0.32 3.16; Mo 0.00 -0.32 -3.16", "doubts": ["Some of these results are doubtful; see the notes after them."], "notes_on_the_results": {"doubts": ["r²SCAN's binding energy is still +0.09 eV in the farthest form, so further shells, and the guests' periodic images, may matter too."]}, "run_times": ["a reference's energy against its size, by r²SCAN in VASP (1 atoms): 62 s on 32 vCPUs (AMD EPYC).", "a reference's energy against its size, by PBEsol in VASP (1 atoms): 46 s on 32 vCPUs (AMD EPYC).", "a reference's energy against its size, by RPBE in VASP (1 atoms): 48 s on 32 vCPUs (AMD EPYC).", "a relaxation by r²SCAN at the quick settings, in VASP, 9 runs (108 to 109 atoms): 2,053 to 6,991 s each on 32 vCPUs (AMD EPYC).", "the strained host, for its stiffness, by r²SCAN in VASP, 6 runs (1 atoms): 311 to 1,766 s each on 32 vCPUs (AMD EPYC).", "tests of the perfect cell for a distortion and a moment, by r²SCAN in VASP (108 atoms): 12,443 s on 32 vCPUs (AMD EPYC).", "a single point by r²SCAN at the final settings, and on a denser mesh with its density held, in VASP, 7 runs (108 to 109 atoms): 4,574 to 13,479 s each on 32 vCPUs (AMD EPYC, Intel Xeon).", "a search with the learned potential PET-MAD, 6 runs: 26 to 93 s each on 8 vCPUs (AMD EPYC, Intel Xeon).", "a single point by PBEsol at the final settings, in VASP, 6 runs (108 to 109 atoms): 753 to 1,898 s each on 32 vCPUs (AMD EPYC, Intel Xeon).", "a single point by RPBE at the final settings, in VASP, 6 runs (108 to 109 atoms): 889 to 2,232 s each on 32 vCPUs (AMD EPYC, Intel Xeon)."]}